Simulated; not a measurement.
{"formula": "Na2TlNp3Te6", "space_group": "C2/m", "property": "electric field gradients and quadrupole couplings", "method": {"name": "r²SCAN+rVV10", "program": "dft", "known_error": "In our tests on 74 crystals, none a known magnet or with a U, 83 quadrupole couplings lay typically 10% from the measured ones, but small ones can be far off, and in four salts with nearly degenerate d orbitals Fe's Mössbauer splittings were mostly 1.6 to 3 times too large."}, "notes": ["The gradients are for atoms at rest. Vzz is the tensor's principal value of largest size. A coupling is the size of eQVzz/h, for the isotope's tabulated quadrupole moment Q (Stone, IAEA, INDC(NDS)-0833, 2021). A site's number counts its element's sites in the structure's order.", "Spin–orbit coupling is left out, which can move the gradients at and beside Tl, Np and Te. In our tests it moved some heavy elements' by next to nothing, and Bi's in Bi₂Se₃ by over half.", "We haven't compared a gradient at Tl with measurement, so the known error doesn't cover it.", "The gradients are those of the magnetic state, whose order, uneven filling of the orbitals or slight distortion can give a site a gradient or an asymmetry that the structure's symmetry forbids. Where it makes a site's atoms differ, the largest is given. An NQR line leaves out the hyperfine field of that order, which would split it.", "The remaining notes are on the crystal's structure and ground state.", "A partly filled 5f shell has several states in r²SCAN, and a calculation can end in one that is up to 0.1 eV per atom above the lowest, with another gap and another ranking of the magnetic orders.", "The ground state's moments on neptunium are the spins alone, without the orbital moments that spin–orbit coupling brings. The real moments on neptunium, and their order, may be quite different, or they may vanish.", "The ground state's band edges weren't searched for again with spin–orbit coupling, so its gap with that may be too wide. The ground state's two gaps alone don't show whether spin–orbit coupling has inverted the bands.", "With moments on an open 5f shell, the gap in r²SCAN+rVV10 was typically one to two thirds of HSE06's in our tests, both without spin–orbit coupling, which may narrow them.", "With spin–orbit coupling a gap in r²SCAN+rVV10 is usually too narrow, unless the bands are inverted, so it needn't be nearer the real one than the gap without.", "r²SCAN+rVV10 can choose the wrong magnetic order, or give one to a crystal that really has none."], "values": {"sites": {"Na": {"Vzz_1e21_V_per_m2": -0.096, "asymmetry": 0.25, "Vzz_axis": "at 57° to its shortest bond (to Te)", "isotope": "23Na", "quadrupole_coupling_size_MHz": 0.24, "highest_NQR_line_MHz": 0.121}, "Tl": {"Vzz_1e21_V_per_m2": -1.09, "asymmetry": 0.27}, "Np1": {"Vzz_1e21_V_per_m2": null}, "Np2": {"Vzz_1e21_V_per_m2": null}, "Te1": {"Vzz_1e21_V_per_m2": 1.39, "asymmetry": 0.68}, "Te2": {"Vzz_1e21_V_per_m2": 1.95, "asymmetry": 0.59}, "Te3": {"Vzz_1e21_V_per_m2": -2.63, "asymmetry": 0.0}}}, "structure": {"cell": {"a": 20.158, "b": 4.531, "c": 9.272, "beta": 105.31}, "sites": [["Na", "4i", 0.3322, 0, 0.6663], ["Tl", "2a", 0, 0, 0], ["Np", "2c", 0, 0, 0.5], ["Np", "4i", 0.3339, 0, 0.1692], ["Te", "4i", 0.1638, 0, 0.5895], ["Te", "4i", 0.1718, 0, 0.075], ["Te", "4i", 0.4966, 0, 0.264]], "relaxed_in": "r²SCAN+rVV10", "starting_structure": "a calculated one from the Alexandria database"}, "ground_state": {"method": "r²SCAN+rVV10", "program": "dft", "energy_above_hull_meV_per_atom": 8, "magnetic_order": "antiferromagnetic"}, "notes_on_the_results": {"notes": ["In 10²¹ V/m², Vzz comes out as +3.65 (asymmetry 0.23) at Np1 and +3.26 (asymmetry 0.16) at Np2. That isn't given as a value, since the f shell may be partly filled, and this calculation can't be relied on for which of its orbitals are filled."]}, "run_times": {"this_property": ["r²SCAN+rVV10 single point with electric field gradients (24 atoms, 48 k-points, spin-polarised): 5.1 min on 16 vCPUs (Intel Xeon)."]}}